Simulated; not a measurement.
{"formula": "Sc2O3", "space_group": "Pnma", "property": "Seebeck coefficient against doping and temperature", "of": {"carriers": "holes"}, "method": {"name": "Boltzmann equation at a constant relaxation time, on r²SCAN's bands with spin–orbit coupling", "program": "The DFT code and BoltzTraP2 26.3.1", "known_error": "In our only tests with gaps over 1 eV in r²SCAN, on three oxides and TiCoSb, whose gaps reach 2.2 eV, it fell short of all 14 measured coefficients, typically by a third. Our checks add no k-points between the lines that a note describes, so a value can occasionally be off by several times what they show, above all where many bands cross near an edge, as in a supercell."}, "notes": ["Each mass is that of one parabolic band with as many holes and the same conductivity or Seebeck coefficient.", "The values without an axis are for grains of all orientations side by side.", "While one sign of carrier conducts, the coefficient depends on how the relaxation time changes with energy, and not on its length. The second set of values has scattering in proportion to the density of states, which in doped crystals missed measurements by more, nearly always falling short, and sometimes had the wrong sign.", "Doping only moves the Fermi level in the static crystal's bands, which is crude at 10²¹ per cm³. Phonon drag and polarons are left out, and whether the crystal can be so doped or so heated isn't calculated.", "The remaining notes are on the crystal's structure and ground state.", "The gap in r²SCAN is typically 20 to 30% too narrow, by our tests."], "caution": "Some of these results are doubtful; see the notes after them.", "structure": {"cell": {"a": 5.613, "b": 3.049, "c": 12.067}, "sites": [["Sc", "4c", 0.1781, 0.25, 0.1984], ["Sc", "4c", 0.2605, 0.25, 0.951], ["O", "4c", 0.026, 0.25, 0.3948], ["O", "4c", 0.1353, 0.25, 0.7797], ["O", "4c", 0.3647, 0.25, 0.5646]], "relaxed_in": "r²SCAN", "starting_structure": "a calculated one from the Materials Cloud three-dimensional crystals database, as copied in the data set Massive Atomic Diversity"}, "values": {"net_doping_per_cm3": [1e+18, 1e+19, 1e+20, 1e+21], "seebeck_coefficient_microvolt_per_K": {"300 K": [696, 498, 303, 117], "600 K": [759, 561, 363, 165], "900 K": [796, 597, 399, 202]}, "seebeck_coefficient_with_scattering_by_density_of_states_microvolt_per_K": {"300 K": [585, 390, 214, 92], "600 K": [709, 511, 316, 133], "900 K": [756, 558, 360, 168]}, "seebeck_coefficient_by_axis_microvolt_per_K": {"a": {"300 K": [698, 500, 304, 112], "600 K": [752, 553, 355, 155], "900 K": [784, 586, 387, 189]}, "b": {"300 K": [702, 504, 308, 121], "600 K": [774, 575, 377, 183], "900 K": [819, 620, 422, 228]}, "c": {"300 K": [688, 491, 299, 120], "600 K": [757, 559, 361, 163], "900 K": [789, 590, 392, 193]}}, "conductivity_over_relaxation_time_1e18_per_ohm_m_s": {"300 K": [0.018, 0.18, 1.7, 16], "600 K": [0.015, 0.15, 1.4, 13], "900 K": [0.012, 0.12, 1.2, 11]}, "conductivity_over_relaxation_time_by_axis_1e18_per_ohm_m_s": {"a": {"300 K": [0.021, 0.21, 2.1, 20], "600 K": [0.017, 0.17, 1.7, 15], "900 K": [0.013, 0.13, 1.3, 12]}, "b": {"300 K": [0.013, 0.13, 1.3, 12], "600 K": [0.012, 0.12, 1.2, 11], "900 K": [0.01, 0.1, 1.0, 9.8]}, "c": {"300 K": [0.019, 0.18, 1.8, 17], "600 K": [0.015, 0.15, 1.5, 14], "900 K": [0.012, 0.12, 1.2, 11]}}, "fermi_level_below_the_valence_band_top_eV": {"300 K": [-0.13, -0.07, -0.01, 0.08], "600 K": [-0.33, -0.21, -0.09, 0.05], "900 K": [-0.55, -0.37, -0.19, 0.0]}, "conductivity_mass_in_electron_masses": {"300 K": [1.6, 1.6, 1.6, 1.7], "600 K": [1.9, 1.9, 1.9, 2.1], "900 K": [2.4, 2.4, 2.4, 2.6]}, "seebeck_mass_in_electron_masses": {"300 K": [4.8, 4.8, 4.8, 4.4], "600 K": [3.9, 3.9, 3.9, 3.5], "900 K": [3.5, 3.5, 3.4, 3.3]}, "highest_power_factor_over_relaxation_time_1e10_W_per_m_K2_s": {"300 K": 25, "600 K": 37, "900 K": 45}, "doping_at_that_power_factor_per_cm3": {"300 K": 5e+20, "600 K": 8e+20, "900 K": 1e+21}, "seebeck_coefficient_at_that_power_factor_microvolt_per_K": {"300 K": 166, "600 K": 185, "900 K": 202}, "gap_of_these_bands_eV": 2.88}, "ground_state": {"method": "r²SCAN", "program": "dft", "energy_above_hull_meV_per_atom": 151, "magnetic_order": "none"}, "notes_on_the_results": {"notes": ["The bands have a gap of 2.88 eV, against a gap of 2.89 eV without spin–orbit coupling.", "The sums count the calculated bands' states within 1.2 eV of the band edges, with BoltzTraP2's limit on the Fermi function's argument (fd._FD_XMAX) set to 60. For the second set, our script finds the mean squared velocity at each energy in bins of 0.005 meV, on up to eight randomly shifted k-meshes.", "BoltzTraP2 interpolated the bands from 723 k-points that symmetry leaves distinct, and misses further points near the edges by about 1 meV. The crystal's lattice planes lie up to 12.1 Å apart, so each k-point near a band edge was put on a line of 16 across the zone, at right angles to those planes. As a check, the sums were repeated with lines of half as many, and with a Fourier series that is smoother from one line to the next, each time with other random shifts. That changes the given tables of Seebeck coefficients and conductivities by 3% or less, with a coefficient's size taken as at least 86 μV/K and at most 500.", "The highest power factor is sought among the dopings of 10¹⁷ to 10²¹ per cm³ that give the coefficient the carriers' own sign, and leave the Fermi level within 0.5 eV of the gap. At 900 K it is still rising at one of those limits.", "The remaining notes are on the crystal's structure and ground state.", "The crystal lies 151 meV per atom above another structure of this formula, a measured one (COD 4501808) in space group Ia-3."]}, "run_times": {"this_property": ["r²SCAN+SOC single point with band energies, 6 runs (20 atoms, 40 k-points): from 26 s (bands at 45 k-points) to 2.0 min (bands at 187 k-points) on 16 vCPUs, summing to 7.2 min.", "BoltzTraP2, band interpolation and Boltzmann transport, 3 runs (20 atoms, 14 bands): from 24 s (388 irreducible k-points) to 40 s (723 irreducible k-points) on 4 vCPUs (AMD EPYC), summing to 90 s.", "Together these used 2.0 vCPU-hours."]}}